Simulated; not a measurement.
{"formula": "RbSm2CuSe4", "space_group": "Cmcm", "property": "band gap under pressure", "method": {"name": "r²SCAN+rVV10, from cells of slightly less and more volume with the shape and atoms relaxed, at 0 K", "program": "our DFT code", "known_error": "In our tests of r²SCAN on nine mostly stiff crystals without moments, the gap's dE/d ln V was on average 1.0 eV from the measured one and its dE/dP 7 meV per GPa, though a soft crystal's error per GPa can be many times that; none of those tests used our PAW files with 4f in the core."}, "notes": ["With 4f held in the core, the band edges are those of the other electrons, and the real crystal may have a 4f level between them.", "The remaining notes are on the crystal's structure and ground state.", "Sm is calculated as trivalent, with its 4f electrons held in the core, so their moment and levels are left out. Its PAW file is pslibrary's, regenerated with an added f projector that was set by agreement with VASP.", "Sm's empty 4f level may really lie below the conduction band, and narrow the gap.", "r²SCAN+rVV10 puts Cu's and Ag's filled d levels too high, so such a compound's gap is typically 0.6 to 1.1 eV too narrow, and can close."], "values": {"gap_slope_with_pressure_meV_per_GPa": -41.5, "gap_slope_with_log_volume_eV": 2.07, "least_direct_gap_slope_with_log_volume_eV": 1.4, "hydrostatic_bulk_modulus_GPa": 50.0}, "structure": {"cell": {"a": 4.165, "b": 14.339, "c": 14.424}, "sites": [["Rb", "4c", 0, 0.1086, 0.25], ["Sm", "8f", 0, 0.3652, 0.0628], ["Cu", "4c", 0, 0.838, 0.25], ["Se", "4a", 0, 0, 0], ["Se", "4c", 0, 0.43, 0.25], ["Se", "8f", 0, 0.2638, 0.6132]], "relaxed_in": "r²SCAN+rVV10", "starting_structure": "a measured one from the Crystallography Open Database"}, "ground_state": {"method": "r²SCAN+rVV10", "program": "our DFT code", "energy_above_hull_meV_per_atom": 0, "band_gap_eV": 0.96, "magnetic_order_without_4f_moments": "none"}, "notes_on_the_results": {"notes": ["With 2% less and more volume (steps of 0.02 in ln V), and the shape and atoms relaxed, the pressure changes by +1.05 and −0.95 GPa, which is a bulk modulus of 50.0 GPa. Each 1% of volume changes a by 0.29%, b by 0.39% and c by 0.32%.", "The r²SCAN+rVV10 gap changes by −42 meV when squeezed and by +41 meV when stretched, so dE/d ln V is 2.07 eV and dE/dP is −41.5 meV per GPa.", "The least direct gap changes by −28 meV when squeezed and by +28 meV when stretched, so its dE/d ln V is 1.40 eV and its dE/dP is −27.9 meV per GPa."]}, "run_times": {"this_property": ["Our DFT code, r²SCAN+rVV10 relaxation in a fixed cell, 6 runs (16 atoms, 96 k-points): from 26 s (3 steps) to 36 s (5 steps) on 16 vCPUs (AMD EPYC), summing to 3.0 min.", "Our DFT code, r²SCAN+rVV10 single point with band energies, 3 runs (16 atoms, 80 k-points, bands at 32 k-points): 13 to 15 s each on 16 vCPUs (AMD EPYC), summing to 42 s.", "Together these used 59 vCPU-minutes."]}}